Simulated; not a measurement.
{"formula": "Y6IrBi2", "space_group": "P-62m", "property": "electric field gradients and quadrupole couplings", "method": {"name": "r²SCAN+rVV10", "program": "dft", "known_error": "These runs use the DFT code's usual PAW data, as the ground state did."}, "notes": ["Spin–orbit coupling is left out, which can move the gradients at and beside Ir and Bi. In our tests it moved some heavy elements' by next to nothing, and Bi's in Bi₂Se₃ by over half.", "The gradients are those of the magnetic state, whose order, uneven filling of the orbitals or slight distortion can give a site a gradient or an asymmetry that the structure's symmetry forbids. Where it makes a site's atoms differ, the largest is given. An NQR line leaves out the hyperfine field of that order, which would split it.", "The remaining notes are on the crystal's structure and ground state.", "r²SCAN+rVV10 can give a metal moments that are too large, or that the real one lacks, and can choose the wrong order."], "caution": "Some of these results are doubtful; see the notes after them.", "structure": {"cell": {"a": 8.343, "c": 4.17}, "sites": [["Y", "3f", 0.3947, 0, 0], ["Y", "3g", 0.7623, 0, 0.5], ["Ir", "1a", 0, 0, 0], ["Bi", "2d", "1/3", "2/3", 0.5]], "relaxed_in": "r²SCAN+rVV10", "starting_structure": "a calculated one from the Alexandria database"}, "values": {"sites": {"Y1": {"Vzz_1e21_V_per_m2": -3.01, "asymmetry": 0.77}, "Y2": {"Vzz_1e21_V_per_m2": -4.25, "asymmetry": 0.93}, "Ir": {"Vzz_1e21_V_per_m2": 22.2, "asymmetry": 0.0, "isotope": "191Ir", "quadrupole_coupling_size_MHz": 437, "highest_NQR_line_MHz": 219}, "Bi": {"Vzz_1e21_V_per_m2": -5.7, "asymmetry": 0.0, "Vzz_axis": "along c", "isotope": "209Bi", "quadrupole_coupling_size_MHz": 58.1, "highest_NQR_line_MHz": 9.69}}}, "ground_state": {"method": "r²SCAN+rVV10", "program": "dft", "energy_above_hull_meV_per_atom": 18, "magnetic_order": "ferromagnetic"}, "notes_on_the_results": {"notes": ["The gradients are for atoms at rest. Vzz is the tensor's principal value of largest size. A coupling is the size of eQVzz/h, for the isotope's tabulated quadrupole moment Q (Stone, IAEA, INDC(NDS)-0833, 2021, and for Bi arXiv:2503.19488). A site's number counts its element's sites in the structure's order.", "By Löwdin's projections in the DFT code, Bi's p orbital along the axis of Vzz holds 1.32 electrons, and the two across it 1.30 each on average. These counts move charge from anions to cations, so they compare only between sites with like neighbours, and to about 0.03 electron. In our tests an imbalance of under 0.2 electron followed the gradient poorly.", "The gradient at Ir is less sure than the known error says.", "At Y1, Y2 and Ir, a coarser mesh of k-points may change the gradient by up to a quarter, or by 0.04 × 10²¹ V/m² where it is small.", "Where the asymmetry is near 1, Vzz's sign and axis say little."]}, "run_times": {"this_property": ["r²SCAN+rVV10 single point with electric field gradients (9 atoms, 2,000 k-points, spin-polarised): 2.7 min on 16 vCPUs (Intel Xeon).", "r²SCAN+rVV10 single point with electric field gradients on a coarser k-mesh as a check (9 atoms, 960 k-points, spin-polarised): 5.2 min on 4 vCPUs (Intel Xeon).", "r²SCAN+rVV10 single point (9 atoms, 432 k-points, spin-polarised): 55 s on 16 vCPUs (AMD EPYC).", "Together these used 78 vCPU-minutes."]}}